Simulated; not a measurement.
{"material": "amorphous Zr₀.₈Si₀.₂O₂ on 4H-SiC", "family": "amorphous insulators on GaN and silicon carbide", "design": {"channel": "4H-SiC", "host": "Zr", "guest": "Si", "share": 0.2, "nitrogen": 0}, "what": "one periodic stack of amorphous Zr₀.₈Si₀.₂O₂ and 4H-SiC(0001), with two interfaces", "formula": "Zr24C120H24O72Si126", "method": "Quenched from the melt with the learned potential PET-MAD, and partly relaxed in r²SCAN with the channel's inner planes held. The barriers use this stack's line-up, HSE06 edges for the channel, and dielectric-dependent PBE0 edges for the vibrating glass. The channel is two mirrored halves, whose backs are capped with hydrogen and face each other across a gap.", "check_against_measurements": {"summary": "Barriers for holes were compared with 18 photoemission values from three groups, mostly of simple oxides on GaN. A change of insulator within one group's values was 0.63 eV off, against 1.03 eV for predicting no change, but among the metal oxides alone it was hardly better than predicting no change. Barriers for electrons failed the same check (1.6 eV off, no better than no change), and oxynitrides, the interface's own dipole and the other properties are unchecked.", "properties": {"barrier for holes": {"bar": "missed, with an error in a change of 0.63 eV, where 0.5 was allowed and predicting no change gives 1.03", "least_change_taken_as_resolved": "0.65 eV"}}, "failed": {"barrier for electrons": "an error in a change of 1.63 eV, against a bar of 0.50 and 1.60 for predicting no change"}}, "known_limit": "Against 12 measured cases on GaN and SiC, ten of this method's conduction edges were within about 0.8 eV, as often high as low. MgO's was about 3 eV too low, and that of an oxide of Al and Ti 1.5 eV too high. So a change in the barrier for electrons between insulators was no better than predicting none.", "caveats": ["By our own rule, a cell is partly crystallised if its cations' strongest Bragg peak is over half a perfect crystal's. Glassy ones have 0.15 to 0.4 of it, and some lie between.", "The hybrid's gaps of these glasses can miss those of real films by about 2 eV either way. Silica's is 9.9 eV against a measured 8.9 (Afanas'ev and Stesmans, 2000), and MgO's barriers on GaN are 2.3 eV for holes and 0.1 for electrons, against a measured 1.2 and 2.8 (Supardan and colleagues, 2019)."], "quench_ps": 13.8, "partly_crystallised": false, "strongest_bragg_peak_of_the_cations": 0.336, "barriers_ev": {"electrons": 0.758, "holes": 2.21}, "r2scan_gap_at_one_k_point_ev": 2.747, "largest_force_left_ev_angstrom": 0.146, "structure_from_learned_potential": {"lattice_angstrom": [[9.228, 5.328, 0.0], [-9.228, 5.328, 0.0], [0.0, 0.0, 42.953]], "sites_fractional": [["Si", 0.9995, 0.5021, 0.6391], ["Si", 0.1674, 0.8383, 0.637], ["Si", 0.0011, 0.0022, 0.6401], ["Si", 0.165, 0.3371, 0.6383], ["Si", 0.333, 0.6693, 0.6377], ["Si", 0.3385, 0.1713, 0.6391], ["Si", 0.4961, 0.5045, 0.6357], ["Si", 0.6681, 0.8387, 0.639], ["Si", 0.5012, 0.0012, 0.6372], ["Si", 0.6682, 0.3376, 0.638], ["Si", 0.8313, 0.6697, 0.6386], ["Si", 0.8348, 0.1702, 0.6387], ["C", 0.166, 0.6691, 0.6238], ["C", 0.3367, 0.0054, 0.623], ["C", 0.169, 0.1695, 0.6252], ["C", 0.3292, 0.5014, 0.6224], ["C", 0.5012, 0.8353, 0.6233], ["C", 0.5008, 0.3373, 0.6233], ["C", 0.6657, 0.6709, 0.6234], ["C", 0.8355, 0.0036, 0.6243], ["C", 0.6681, 0.1697, 0.6239], ["C", 0.8341, 0.5038, 0.6239], ["C", 0.9985, 0.8361, 0.6238], ["C", 0.9994, 0.3352, 0.6235], ["Si", 0.1662, 0.6667, 0.5797], ["Si", 0.3341, 0.0014, 0.5793], ["Si", 0.167, 0.1669, 0.5802], ["Si", 0.3321, 0.4999, 0.579], ["Si", 0.5003, 0.8335, 0.5794], ["Si", 0.4999, 0.3335, 0.5794], ["Si", 0.6668, 0.6678, 0.5795], ["Si", 0.8339, 0.0006, 0.58], ["Si", 0.6671, 0.1672, 0.5796], ["Si", 0.8336, 0.5008, 0.5798], ["Si", 0.9993, 0.8339, 0.5798], ["Si", 0.9998, 0.3334, 0.5796], ["C", 0.1667, 0.5, 0.5649], ["C", 0.3333, 0.8333, 0.5649], ["C", 0.1667, 1.0, 0.5649], ["C", 0.3333, 0.3333, 0.5649], ["C", 0.5, 0.6667, 0.5649], ["C", 0.5, 0.1667, 0.5649], ["C", 0.6667, 0.5, 0.5649], ["C", 0.8333, 0.8333, 0.5649], ["C", 0.6667, 1.0, 0.5649], ["C", 0.8333, 0.3333, 0.5649], ["C", 0.0, 0.6667, 0.5649], ["C", 0.0, 0.1667, 0.5649], ["Si", 0.1667, 0.5, 0.5208], ["Si", 0.3333, 0.8333, 0.5208], ["Si", 0.1667, 1.0, 0.5208], ["Si", 0.3333, 0.3333, 0.5208], ["Si", 0.5, 0.6667, 0.5208], ["Si", 0.5, 0.1667, 0.5208], ["Si", 0.6667, 0.5, 0.5208], ["Si", 0.8333, 0.8333, 0.5208], ["Si", 0.6667, 1.0, 0.5208], ["Si", 0.8333, 0.3333, 0.5208], ["Si", 0.0, 0.6667, 0.5208], ["Si", 0.0, 0.1667, 0.5208], ["C", 0.1667, 0.6667, 0.5061], ["C", 0.3333, 0.0, 0.5061], ["C", 0.1667, 0.1667, 0.5061], ["C", 0.3333, 0.5, 0.5061], ["C", 0.5, 0.8333, 0.5061], ["C", 0.5, 0.3333, 0.5061], ["C", 0.6667, 0.6667, 0.5061], ["C", 0.8333, 0.0, 0.5061], ["C", 0.6667, 0.1667, 0.5061], ["C", 0.8333, 0.5, 0.5061], ["C", 0.0, 0.8333, 0.5061], ["C", 0.0, 0.3333, 0.5061], ["Si", 0.1667, 0.6667, 0.4621], ["Si", 0.3333, 0.0, 0.4621], ["Si", 0.1667, 0.1667, 0.4621], ["Si", 0.3333, 0.5, 0.4621], ["Si", 0.5, 0.8333, 0.4621], ["Si", 0.5, 0.3333, 0.4621], ["Si", 0.6667, 0.6667, 0.4621], ["Si", 0.8333, 0.0, 0.4621], ["Si", 0.6667, 0.1667, 0.4621], ["Si", 0.8333, 0.5, 0.4621], ["Si", 0.0, 0.8333, 0.4621], ["Si", 0.0, 0.3333, 0.4621], ["C", 1.0, 0.5, 0.4476], ["C", 0.1667, 0.8333, 0.4476], ["C", 0.0, 0.0, 0.4476], ["C", 0.1667, 0.3333, 0.4476], ["C", 0.3333, 0.6667, 0.4476], ["C", 0.3333, 0.1667, 0.4476], ["C", 0.5, 0.5, 0.4476], ["C", 0.6667, 0.8333, 0.4476], ["C", 0.5, 1.0, 0.4476], ["C", 0.6667, 0.3333, 0.4476], ["C", 0.8333, 0.6667, 0.4476], ["C", 0.8333, 0.1667, 0.4476], ["Si", 1.0, 0.5, 0.4035], ["Si", 0.1667, 0.8333, 0.4035], ["Si", 0.0, 0.0, 0.4035], ["Si", 0.1667, 0.3333, 0.4035], ["Si", 0.3333, 0.6667, 0.4035], ["Si", 0.3333, 0.1667, 0.4035], ["Si", 0.5, 0.5, 0.4035], ["Si", 0.6667, 0.8333, 0.4035], ["Si", 0.5, 1.0, 0.4035], ["Si", 0.6667, 0.3333, 0.4035], ["Si", 0.8333, 0.6667, 0.4035], ["Si", 0.8333, 0.1667, 0.4035], ["C", 0.1667, 0.6667, 0.3888], ["C", 0.3333, 0.0, 0.3888], ["C", 0.1667, 0.1667, 0.3888], ["C", 0.3333, 0.5, 0.3888], ["C", 0.5, 0.8333, 0.3888], ["C", 0.5, 0.3333, 0.3888], ["C", 0.6667, 0.6667, 0.3888], ["C", 0.8333, 0.0, 0.3888], ["C", 0.6667, 0.1667, 0.3888], ["C", 0.8333, 0.5, 0.3888], ["C", 0.0, 0.8333, 0.3888], ["C", 0.0, 0.3333, 0.3888], ["H", 0.1667, 0.6667, 0.3639], ["H", 0.3333, 0.0, 0.3639], ["H", 0.1667, 0.1667, 0.3639], ["H", 0.3333, 0.5, 0.3639], ["H", 0.5, 0.8333, 0.3639], ["H", 0.5, 0.3333, 0.3639], ["H", 0.6667, 0.6667, 0.3639], ["H", 0.8333, 0.0, 0.3639], ["H", 0.6667, 0.1667, 0.3639], ["H", 0.8333, 0.5, 0.3639], ["H", 0.0, 0.8333, 0.3639], ["H", 0.0, 0.3333, 0.3639], ["Si", 0.9974, 0.5007, 0.0001], ["Si", 0.169, 0.8355, 0.0017], ["Si", 0.9988, 0.0017, 0.9994], ["Si", 0.1665, 0.3328, 0.0006], ["Si", 0.329, 0.6618, 0.9986], ["Si", 0.3346, 0.1652, 0.9997], ["Si", 0.4978, 0.5025, 0.9998], ["Si", 0.6681, 0.8365, 0.999], ["Si", 0.501, 0.9995, 0.0003], ["Si", 0.6681, 0.3356, 0.9992], ["Si", 0.8301, 0.6668, 0.0001], ["Si", 0.8365, 0.1687, 0.0017], ["C", 0.166, 0.6668, 0.0143], ["C", 0.3351, 0.001, 0.0154], ["C", 0.1672, 0.1655, 0.014], ["C", 0.3326, 0.4996, 0.0149], ["C", 0.4985, 0.8307, 0.0135], ["C", 0.4999, 0.3351, 0.0137], ["C", 0.6647, 0.6682, 0.014], ["C", 0.8331, 0.9998, 0.0151], ["C", 0.6675, 0.1684, 0.0142], ["C", 0.8318, 0.5014, 0.0146], ["C", 0.9994, 0.8341, 0.0142], ["C", 0.0015, 0.3362, 0.0152], ["Si", 0.1667, 0.6665, 0.0585], ["Si", 0.3337, 0.0004, 0.059], ["Si", 0.1667, 0.1663, 0.0583], ["Si", 0.3335, 0.5001, 0.0586], ["Si", 0.4997, 0.8325, 0.058], ["Si", 0.5, 0.3338, 0.0582], ["Si", 0.6661, 0.6669, 0.0584], ["Si", 0.8332, 0.9995, 0.0587], ["Si", 0.6667, 0.1671, 0.0584], ["Si", 0.8329, 0.5002, 0.0585], ["Si", 0.9997, 0.8335, 0.0585], ["Si", 0.0004, 0.3341, 0.0588], ["C", 0.1667, 0.5, 0.0731], ["C", 0.3333, 0.8333, 0.0731], ["C", 0.1667, 1.0, 0.0731], ["C", 0.3333, 0.3333, 0.0731], ["C", 0.5, 0.6667, 0.0731], ["C", 0.5, 0.1667, 0.0731], ["C", 0.6667, 0.5, 0.0731], ["C", 0.8333, 0.8333, 0.0731], ["C", 0.6667, 1.0, 0.0731], ["C", 0.8333, 0.3333, 0.0731], ["C", 0.0, 0.6667, 0.0731], ["C", 0.0, 0.1667, 0.0731], ["Si", 0.1667, 0.5, 0.1172], ["Si", 0.3333, 0.8333, 0.1172], ["Si", 0.1667, 1.0, 0.1172], ["Si", 0.3333, 0.3333, 0.1172], ["Si", 0.5, 0.6667, 0.1172], ["Si", 0.5, 0.1667, 0.1172], ["Si", 0.6667, 0.5, 0.1172], ["Si", 0.8333, 0.8333, 0.1172], ["Si", 0.6667, 1.0, 0.1172], ["Si", 0.8333, 0.3333, 0.1172], ["Si", 0.0, 0.6667, 0.1172], ["Si", 0.0, 0.1667, 0.1172], ["C", 0.1667, 0.6667, 0.1319], ["C", 0.3333, 0.0, 0.1319], ["C", 0.1667, 0.1667, 0.1319], ["C", 0.3333, 0.5, 0.1319], ["C", 0.5, 0.8333, 0.1319], ["C", 0.5, 0.3333, 0.1319], ["C", 0.6667, 0.6667, 0.1319], ["C", 0.8333, 0.0, 0.1319], ["C", 0.6667, 0.1667, 0.1319], ["C", 0.8333, 0.5, 0.1319], ["C", 0.0, 0.8333, 0.1319], ["C", 0.0, 0.3333, 0.1319], ["Si", 0.1667, 0.6667, 0.1759], ["Si", 0.3333, 0.0, 0.1759], ["Si", 0.1667, 0.1667, 0.1759], ["Si", 0.3333, 0.5, 0.1759], ["Si", 0.5, 0.8333, 0.1759], ["Si", 0.5, 0.3333, 0.1759], ["Si", 0.6667, 0.6667, 0.1759], ["Si", 0.8333, 0.0, 0.1759], ["Si", 0.6667, 0.1667, 0.1759], ["Si", 0.8333, 0.5, 0.1759], ["Si", 0.0, 0.8333, 0.1759], ["Si", 0.0, 0.3333, 0.1759], ["C", 1.0, 0.5, 0.1904], ["C", 0.1667, 0.8333, 0.1904], ["C", 0.0, 0.0, 0.1904], ["C", 0.1667, 0.3333, 0.1904], ["C", 0.3333, 0.6667, 0.1904], ["C", 0.3333, 0.1667, 0.1904], ["C", 0.5, 0.5, 0.1904], ["C", 0.6667, 0.8333, 0.1904], ["C", 0.5, 1.0, 0.1904], ["C", 0.6667, 0.3333, 0.1904], ["C", 0.8333, 0.6667, 0.1904], ["C", 0.8333, 0.1667, 0.1904], ["Si", 1.0, 0.5, 0.2345], ["Si", 0.1667, 0.8333, 0.2345], ["Si", 0.0, 0.0, 0.2345], ["Si", 0.1667, 0.3333, 0.2345], ["Si", 0.3333, 0.6667, 0.2345], ["Si", 0.3333, 0.1667, 0.2345], ["Si", 0.5, 0.5, 0.2345], ["Si", 0.6667, 0.8333, 0.2345], ["Si", 0.5, 1.0, 0.2345], ["Si", 0.6667, 0.3333, 0.2345], ["Si", 0.8333, 0.6667, 0.2345], ["Si", 0.8333, 0.1667, 0.2345], ["C", 0.1667, 0.6667, 0.2492], ["C", 0.3333, 0.0, 0.2492], ["C", 0.1667, 0.1667, 0.2492], ["C", 0.3333, 0.5, 0.2492], ["C", 0.5, 0.8333, 0.2492], ["C", 0.5, 0.3333, 0.2492], ["C", 0.6667, 0.6667, 0.2492], ["C", 0.8333, 0.0, 0.2492], ["C", 0.6667, 0.1667, 0.2492], ["C", 0.8333, 0.5, 0.2492], ["C", 0.0, 0.8333, 0.2492], ["C", 0.0, 0.3333, 0.2492], ["H", 0.1667, 0.6667, 0.2741], ["H", 0.3333, 0.0, 0.2741], ["H", 0.1667, 0.1667, 0.2741], ["H", 0.3333, 0.5, 0.2741], ["H", 0.5, 0.8333, 0.2741], ["H", 0.5, 0.3333, 0.2741], ["H", 0.6667, 0.6667, 0.2741], ["H", 0.8333, 0.0, 0.2741], ["H", 0.6667, 0.1667, 0.2741], ["H", 0.8333, 0.5, 0.2741], ["H", 0.0, 0.8333, 0.2741], ["H", 0.0, 0.3333, 0.2741], ["O", 0.9932, 0.4864, 0.6766], ["O", 0.0064, 0.0091, 0.6787], ["O", 0.3615, 0.8347, 0.9041], ["Zr", 0.0008, 0.8266, 0.9359], ["Zr", 0.3827, 0.5769, 0.7114], ["Zr", 0.3296, 0.9686, 0.7063], ["O", 0.771, 0.3706, 0.8039], ["O", 0.507, 0.7963, 0.7302], ["O", 0.2739, 0.9135, 0.8416], ["O", 0.4221, 0.8102, 0.7869], ["O", 0.6127, 0.5217, 0.8097], ["O", 0.4033, 0.5848, 0.7664], ["O", 0.9345, 0.1095, 0.8854], ["O", 0.2156, 0.1611, 0.8526], ["O", 0.2277, 0.791, 0.7291], ["O", 0.3235, 0.326, 0.9091], ["Zr", 0.1637, 0.1786, 0.7075], ["Zr", 0.6445, 0.223, 0.7703], ["O", 0.9829, 0.4969, 0.9624], ["O", 0.3104, 0.6356, 0.9611], ["O", 0.1791, 0.5231, 0.7313], ["Zr", 0.6724, 0.0356, 0.7103], ["O", 0.8268, 0.6755, 0.9617], ["Zr", 0.046, 0.2725, 0.8518], ["O", 0.7353, 0.9534, 0.8289], ["Si", 0.3251, 0.3133, 0.8699], ["Zr", 0.9914, 0.3554, 0.7107], ["O", 0.7999, 0.2526, 0.7342], ["Zr", 0.5519, 0.4007, 0.7042], ["O", 0.5029, 0.1688, 0.9077], ["Zr", 0.7911, 0.7911, 0.7106], ["O", 0.3512, 0.1789, 0.6787], ["O", 0.8527, 0.8595, 0.9124], ["O", 0.1694, 0.3324, 0.9628], ["Zr", 0.8485, 0.0176, 0.7837], ["O", 0.4566, 0.7893, 0.8517], ["Zr", 0.5052, 0.3394, 0.9335], ["O", 0.9943, 0.891, 0.8479], ["O", 0.6544, 0.5154, 0.9126], ["Zr", 0.094, 0.7961, 0.8647], ["O", 0.2574, 0.4144, 0.8603], ["O", 0.8006, 0.9746, 0.7331], ["Si", 0.4716, 0.7911, 0.8883], ["O", 0.171, 0.8605, 0.7819], ["O", 0.4803, 0.5033, 0.6738], ["Zr", 0.8237, 0.9045, 0.8624], ["Si", 0.523, 0.7604, 0.7668], ["O", 0.6786, 0.855, 0.6775], ["O", 0.9779, 0.6559, 0.9053], ["Zr", 0.3508, 0.9789, 0.9308], ["O", 0.942, 0.7977, 0.7395], ["O", 0.6437, 0.8945, 0.8998], ["O", 0.5035, 0.9962, 0.6757], ["O", 0.4653, 0.1059, 0.8008], ["Zr", 0.6843, 0.5161, 0.8517], ["O", 0.0478, 0.5553, 0.7908], ["O", 0.3549, 0.3654, 0.7248], ["O", 0.5216, 0.0739, 0.7326], ["O", 0.0439, 0.9997, 0.7837], ["O", 0.8495, 0.1667, 0.9643], ["O", 0.1579, 0.3371, 0.6773], ["O", 0.6833, 0.0657, 0.7847], ["O", 0.8338, 0.1731, 0.6776], ["Zr", 0.2176, 0.6852, 0.7659], ["Zr", 0.5314, 0.9674, 0.8233], ["O", 0.4873, 0.3556, 0.8618], ["O", 0.1754, 0.8486, 0.9629], ["O", 0.9825, 0.4113, 0.844], ["Si", 0.6527, 0.2082, 0.8875], ["O", 0.4958, 0.5072, 0.9604], ["O", 0.7449, 0.3805, 0.8801], ["O", 0.3398, 0.6639, 0.6753], ["Si", 0.0831, 0.9094, 0.7584], ["Zr", 0.9029, 0.4461, 0.9198], ["O", 0.6778, 0.8005, 0.7793], ["O", 0.6677, 0.3451, 0.9609], ["O", 0.687, 0.69, 0.8694], ["O", 0.5857, 0.3611, 0.749], ["O", 0.1644, 0.9349, 0.9046], ["Zr", 0.2529, 0.4745, 0.929], ["O", 0.8186, 0.6764, 0.6763], ["O", 0.6789, 0.8449, 0.9602], ["O", 0.6107, 0.6048, 0.7246], ["Zr", 0.8223, 0.0438, 0.9284], ["O", 0.2019, 0.0329, 0.7334], ["O", 0.9911, 0.9967, 0.9609], ["Zr", 0.6462, 0.6896, 0.9236], ["O", 0.3489, 0.1601, 0.9612], ["O", 0.1815, 0.8595, 0.6739], ["Si", 0.9284, 0.4832, 0.8181], ["O", 0.4926, 0.9932, 0.9626], ["O", 0.0452, 0.219, 0.7336], ["Zr", 0.4747, 0.4376, 0.7756], ["O", 0.4435, 0.6392, 0.9056], ["O", 0.7657, 0.2021, 0.9123], ["O", 0.9183, 0.6102, 0.8387], ["O", 0.6093, 0.1043, 0.8586], ["O", 0.6609, 0.3415, 0.676], ["Zr", 0.2513, 0.0648, 0.813], ["O", 0.3275, 0.2601, 0.7929], ["O", 0.9861, 0.1819, 0.8118], ["O", 0.0713, 0.4297, 0.9071]]}, "structure_after_r2scan": {"lattice_angstrom": [[9.228, 5.328, 0.0], [-9.228, 5.328, 0.0], [0.0, 0.0, 42.953]], "sites_fractional": [["Si", 0.9974, 0.5001, 0.639], ["Si", 0.1657, 0.8355, 0.6368], ["Si", 0.9992, 0.0004, 0.6392], ["Si", 0.1646, 0.3363, 0.6382], ["Si", 0.3317, 0.6669, 0.6375], ["Si", 0.336, 0.1683, 0.6388], ["Si", 0.4946, 0.5011, 0.636], ["Si", 0.6664, 0.8367, 0.639], ["Si", 0.4991, 0.9992, 0.6372], ["Si", 0.6664, 0.3359, 0.6381], ["Si", 0.8302, 0.6689, 0.6386], ["Si", 0.8326, 0.168, 0.6386], ["C", 0.1646, 0.6669, 0.6238], ["C", 0.3347, 0.0029, 0.623], ["C", 0.1677, 0.1685, 0.625], ["C", 0.3291, 0.5, 0.6224], ["C", 0.4998, 0.8338, 0.6234], ["C", 0.4992, 0.3347, 0.6233], ["C", 0.6637, 0.6687, 0.6237], ["C", 0.8335, 0.0018, 0.6241], ["C", 0.6664, 0.1681, 0.624], ["C", 0.8325, 0.5026, 0.6241], ["C", 0.9977, 0.8344, 0.6236], ["C", 0.9981, 0.3336, 0.6237], ["Si", 0.1659, 0.6662, 0.5797], ["Si", 0.3339, 0.001, 0.5793], ["Si", 0.167, 0.1669, 0.58], ["Si", 0.3321, 0.4997, 0.579], ["Si", 0.5001, 0.8332, 0.5795], ["Si", 0.4996, 0.3331, 0.5794], ["Si", 0.6662, 0.6674, 0.5796], ["Si", 0.8334, 0.0002, 0.5799], ["Si", 0.6668, 0.167, 0.5797], ["Si", 0.8334, 0.5007, 0.5799], ["Si", 0.9992, 0.8334, 0.5797], ["Si", 0.9996, 0.3331, 0.5797], ["C", 0.1667, 0.5, 0.5649], ["C", 0.3333, 0.8333, 0.5649], ["C", 0.1667, 1.0, 0.5649], ["C", 0.3333, 0.3333, 0.5649], ["C", 0.5, 0.6667, 0.5649], ["C", 0.5, 0.1667, 0.5649], ["C", 0.6667, 0.5, 0.5649], ["C", 0.8333, 0.8333, 0.5649], ["C", 0.6667, 1.0, 0.5649], ["C", 0.8333, 0.3333, 0.5649], ["C", 0.0, 0.6667, 0.5649], ["C", 0.0, 0.1667, 0.5649], ["Si", 0.1667, 0.5, 0.5208], ["Si", 0.3333, 0.8333, 0.5208], ["Si", 0.1667, 1.0, 0.5208], ["Si", 0.3333, 0.3333, 0.5208], ["Si", 0.5, 0.6667, 0.5208], ["Si", 0.5, 0.1667, 0.5208], ["Si", 0.6667, 0.5, 0.5208], ["Si", 0.8333, 0.8333, 0.5208], ["Si", 0.6667, 1.0, 0.5208], ["Si", 0.8333, 0.3333, 0.5208], ["Si", 0.0, 0.6667, 0.5208], ["Si", 0.0, 0.1667, 0.5208], ["C", 0.1667, 0.6667, 0.5061], ["C", 0.3333, 0.0, 0.5061], ["C", 0.1667, 0.1667, 0.5061], ["C", 0.3333, 0.5, 0.5061], ["C", 0.5, 0.8333, 0.5061], ["C", 0.5, 0.3333, 0.5061], ["C", 0.6667, 0.6667, 0.5061], ["C", 0.8333, 0.0, 0.5061], ["C", 0.6667, 0.1667, 0.5061], ["C", 0.8333, 0.5, 0.5061], ["C", 0.0, 0.8333, 0.5061], ["C", 0.0, 0.3333, 0.5061], ["Si", 0.1667, 0.6667, 0.4621], ["Si", 0.3333, 0.0, 0.4621], ["Si", 0.1667, 0.1667, 0.4621], ["Si", 0.3333, 0.5, 0.4621], ["Si", 0.5, 0.8333, 0.4621], ["Si", 0.5, 0.3333, 0.4621], ["Si", 0.6667, 0.6667, 0.4621], ["Si", 0.8333, 0.0, 0.4621], ["Si", 0.6667, 0.1667, 0.4621], ["Si", 0.8333, 0.5, 0.4621], ["Si", 0.0, 0.8333, 0.4621], ["Si", 0.0, 0.3333, 0.4621], ["C", 1.0, 0.5, 0.4476], ["C", 0.1667, 0.8333, 0.4476], ["C", 0.0, 0.0, 0.4476], ["C", 0.1667, 0.3333, 0.4476], ["C", 0.3333, 0.6667, 0.4476], ["C", 0.3333, 0.1667, 0.4476], ["C", 0.5, 0.5, 0.4476], ["C", 0.6667, 0.8333, 0.4476], ["C", 0.5, 1.0, 0.4476], ["C", 0.6667, 0.3333, 0.4476], ["C", 0.8333, 0.6667, 0.4476], ["C", 0.8333, 0.1667, 0.4476], ["Si", 1.0, 0.5, 0.4035], ["Si", 0.1667, 0.8333, 0.4035], ["Si", 0.0, 0.0, 0.4035], ["Si", 0.1667, 0.3333, 0.4035], ["Si", 0.3333, 0.6667, 0.4035], ["Si", 0.3333, 0.1667, 0.4035], ["Si", 0.5, 0.5, 0.4035], ["Si", 0.6667, 0.8333, 0.4035], ["Si", 0.5, 1.0, 0.4035], ["Si", 0.6667, 0.3333, 0.4035], ["Si", 0.8333, 0.6667, 0.4035], ["Si", 0.8333, 0.1667, 0.4035], ["C", 0.1667, 0.6667, 0.3888], ["C", 0.3333, 0.0, 0.3888], ["C", 0.1667, 0.1667, 0.3888], ["C", 0.3333, 0.5, 0.3888], ["C", 0.5, 0.8333, 0.3888], ["C", 0.5, 0.3333, 0.3888], ["C", 0.6667, 0.6667, 0.3888], ["C", 0.8333, 0.0, 0.3888], ["C", 0.6667, 0.1667, 0.3888], ["C", 0.8333, 0.5, 0.3888], ["C", 0.0, 0.8333, 0.3888], ["C", 0.0, 0.3333, 0.3888], ["H", 0.1667, 0.6667, 0.3639], ["H", 0.3333, 0.0, 0.3639], ["H", 0.1667, 0.1667, 0.3639], ["H", 0.3333, 0.5, 0.3639], ["H", 0.5, 0.8333, 0.3639], ["H", 0.5, 0.3333, 0.3639], ["H", 0.6667, 0.6667, 0.3639], ["H", 0.8333, 0.0, 0.3639], ["H", 0.6667, 0.1667, 0.3639], ["H", 0.8333, 0.5, 0.3639], ["H", 0.0, 0.8333, 0.3639], ["H", 0.0, 0.3333, 0.3639], ["Si", 0.9989, 0.498, 0.0002], ["Si", 0.1703, 0.8337, 0.0021], ["Si", 0.9997, 0.9995, 0.9996], ["Si", 0.1665, 0.3305, 0.0009], ["Si", 0.3295, 0.6592, 0.9987], ["Si", 0.3374, 0.1638, 0.999], ["Si", 0.4993, 0.4985, 0.999], ["Si", 0.6681, 0.8322, 0.9992], ["Si", 0.5024, 0.9969, 0.0005], ["Si", 0.6693, 0.3324, 0.998], ["Si", 0.8323, 0.6648, 0.0004], ["Si", 0.8365, 0.1662, 0.0017], ["C", 0.1668, 0.6648, 0.0143], ["C", 0.3365, 0.9996, 0.0152], ["C", 0.1689, 0.1638, 0.0136], ["C", 0.3342, 0.4973, 0.0146], ["C", 0.4992, 0.828, 0.0135], ["C", 0.5019, 0.3328, 0.0132], ["C", 0.6657, 0.665, 0.0139], ["C", 0.8334, 0.9974, 0.015], ["C", 0.6681, 0.1664, 0.0141], ["C", 0.8327, 0.4986, 0.0143], ["C", 0.0008, 0.8325, 0.0144], ["C", 0.0018, 0.3337, 0.0154], ["Si", 0.1667, 0.6661, 0.0585], ["Si", 0.334, 0.0003, 0.0589], ["Si", 0.1672, 0.1659, 0.0582], ["Si", 0.3338, 0.4997, 0.0584], ["Si", 0.4997, 0.8318, 0.0581], ["Si", 0.5004, 0.3333, 0.0579], ["Si", 0.666, 0.6662, 0.0583], ["Si", 0.8331, 0.9991, 0.0587], ["Si", 0.6667, 0.167, 0.0583], ["Si", 0.8328, 0.4994, 0.0584], ["Si", 0.9999, 0.8333, 0.0586], ["Si", 0.0004, 0.3337, 0.0589], ["C", 0.1667, 0.5, 0.0731], ["C", 0.3333, 0.8333, 0.0731], ["C", 0.1667, 1.0, 0.0731], ["C", 0.3333, 0.3333, 0.0731], ["C", 0.5, 0.6667, 0.0731], ["C", 0.5, 0.1667, 0.0731], ["C", 0.6667, 0.5, 0.0731], ["C", 0.8333, 0.8333, 0.0731], ["C", 0.6667, 1.0, 0.0731], ["C", 0.8333, 0.3333, 0.0731], ["C", 0.0, 0.6667, 0.0731], ["C", 0.0, 0.1667, 0.0731], ["Si", 0.1667, 0.5, 0.1172], ["Si", 0.3333, 0.8333, 0.1172], ["Si", 0.1667, 1.0, 0.1172], ["Si", 0.3333, 0.3333, 0.1172], ["Si", 0.5, 0.6667, 0.1172], ["Si", 0.5, 0.1667, 0.1172], ["Si", 0.6667, 0.5, 0.1172], ["Si", 0.8333, 0.8333, 0.1172], ["Si", 0.6667, 1.0, 0.1172], ["Si", 0.8333, 0.3333, 0.1172], ["Si", 0.0, 0.6667, 0.1172], ["Si", 0.0, 0.1667, 0.1172], ["C", 0.1667, 0.6667, 0.1319], ["C", 0.3333, 0.0, 0.1319], ["C", 0.1667, 0.1667, 0.1319], ["C", 0.3333, 0.5, 0.1319], ["C", 0.5, 0.8333, 0.1319], ["C", 0.5, 0.3333, 0.1319], ["C", 0.6667, 0.6667, 0.1319], ["C", 0.8333, 0.0, 0.1319], ["C", 0.6667, 0.1667, 0.1319], ["C", 0.8333, 0.5, 0.1319], ["C", 0.0, 0.8333, 0.1319], ["C", 0.0, 0.3333, 0.1319], ["Si", 0.1667, 0.6667, 0.1759], ["Si", 0.3333, 0.0, 0.1759], ["Si", 0.1667, 0.1667, 0.1759], ["Si", 0.3333, 0.5, 0.1759], ["Si", 0.5, 0.8333, 0.1759], ["Si", 0.5, 0.3333, 0.1759], ["Si", 0.6667, 0.6667, 0.1759], ["Si", 0.8333, 0.0, 0.1759], ["Si", 0.6667, 0.1667, 0.1759], ["Si", 0.8333, 0.5, 0.1759], ["Si", 0.0, 0.8333, 0.1759], ["Si", 0.0, 0.3333, 0.1759], ["C", 1.0, 0.5, 0.1904], ["C", 0.1667, 0.8333, 0.1904], ["C", 0.0, 0.0, 0.1904], ["C", 0.1667, 0.3333, 0.1904], ["C", 0.3333, 0.6667, 0.1904], ["C", 0.3333, 0.1667, 0.1904], ["C", 0.5, 0.5, 0.1904], ["C", 0.6667, 0.8333, 0.1904], ["C", 0.5, 1.0, 0.1904], ["C", 0.6667, 0.3333, 0.1904], ["C", 0.8333, 0.6667, 0.1904], ["C", 0.8333, 0.1667, 0.1904], ["Si", 1.0, 0.5, 0.2345], ["Si", 0.1667, 0.8333, 0.2345], ["Si", 0.0, 0.0, 0.2345], ["Si", 0.1667, 0.3333, 0.2345], ["Si", 0.3333, 0.6667, 0.2345], ["Si", 0.3333, 0.1667, 0.2345], ["Si", 0.5, 0.5, 0.2345], ["Si", 0.6667, 0.8333, 0.2345], ["Si", 0.5, 1.0, 0.2345], ["Si", 0.6667, 0.3333, 0.2345], ["Si", 0.8333, 0.6667, 0.2345], ["Si", 0.8333, 0.1667, 0.2345], ["C", 0.1667, 0.6667, 0.2492], ["C", 0.3333, 0.0, 0.2492], ["C", 0.1667, 0.1667, 0.2492], ["C", 0.3333, 0.5, 0.2492], ["C", 0.5, 0.8333, 0.2492], ["C", 0.5, 0.3333, 0.2492], ["C", 0.6667, 0.6667, 0.2492], ["C", 0.8333, 0.0, 0.2492], ["C", 0.6667, 0.1667, 0.2492], ["C", 0.8333, 0.5, 0.2492], ["C", 0.0, 0.8333, 0.2492], ["C", 0.0, 0.3333, 0.2492], ["H", 0.1667, 0.6667, 0.2741], ["H", 0.3333, 0.0, 0.2741], ["H", 0.1667, 0.1667, 0.2741], ["H", 0.3333, 0.5, 0.2741], ["H", 0.5, 0.8333, 0.2741], ["H", 0.5, 0.3333, 0.2741], ["H", 0.6667, 0.6667, 0.2741], ["H", 0.8333, 0.0, 0.2741], ["H", 0.6667, 0.1667, 0.2741], ["H", 0.8333, 0.5, 0.2741], ["H", 0.0, 0.8333, 0.2741], ["H", 0.0, 0.3333, 0.2741], ["O", 0.9875, 0.4823, 0.6766], ["O", 0.0035, 0.008, 0.6776], ["O", 0.3693, 0.8206, 0.907], ["Zr", 0.005, 0.8242, 0.9359], ["Zr", 0.3633, 0.5559, 0.7101], ["Zr", 0.3236, 0.9643, 0.7059], ["O", 0.7481, 0.3583, 0.8038], ["O", 0.4911, 0.7666, 0.7299], ["O", 0.2653, 0.8712, 0.8403], ["O", 0.4111, 0.7876, 0.7865], ["O", 0.5704, 0.4811, 0.8126], ["O", 0.3856, 0.5563, 0.7669], ["O", 0.9369, 0.1, 0.8909], ["O", 0.2597, 0.1373, 0.8567], ["O", 0.2232, 0.786, 0.7287], ["O", 0.2971, 0.3064, 0.9114], ["Zr", 0.1504, 0.1686, 0.7067], ["Zr", 0.6254, 0.197, 0.7713], ["O", 0.9885, 0.4935, 0.9621], ["O", 0.3087, 0.6321, 0.9611], ["O", 0.1672, 0.514, 0.7308], ["Zr", 0.6682, 0.024, 0.71], ["O", 0.8323, 0.6734, 0.962], ["Zr", 0.0239, 0.2728, 0.8593], ["O", 0.6975, 0.8922, 0.8296], ["Si", 0.3181, 0.2914, 0.873], ["Zr", 0.9753, 0.3485, 0.7108], ["O", 0.7837, 0.2396, 0.7347], ["Zr", 0.539, 0.3832, 0.7049], ["O", 0.5004, 0.1559, 0.9071], ["Zr", 0.7739, 0.7733, 0.7115], ["O", 0.3459, 0.1723, 0.6788], ["O", 0.8572, 0.8518, 0.9123], ["O", 0.1647, 0.3297, 0.9631], ["Zr", 0.8191, 0.9791, 0.7887], ["O", 0.4362, 0.7569, 0.8537], ["Zr", 0.4983, 0.3327, 0.9296], ["O", 0.009, 0.8847, 0.847], ["O", 0.6805, 0.5102, 0.9163], ["Zr", 0.0867, 0.7714, 0.8649], ["O", 0.237, 0.3713, 0.858], ["O", 0.7846, 0.9596, 0.7349], ["Si", 0.4718, 0.7709, 0.8896], ["O", 0.156, 0.8501, 0.7813], ["O", 0.474, 0.4916, 0.6741], ["Zr", 0.8385, 0.9122, 0.8619], ["Si", 0.505, 0.7296, 0.7665], ["O", 0.6748, 0.8513, 0.6777], ["O", 0.9744, 0.6422, 0.906], ["Zr", 0.3537, 0.968, 0.9312], ["O", 0.9309, 0.7836, 0.7387], ["O", 0.6452, 0.8756, 0.8989], ["O", 0.4989, 0.9939, 0.6758], ["O", 0.4468, 0.0796, 0.8021], ["Zr", 0.6803, 0.5028, 0.8505], ["O", 0.0117, 0.5458, 0.783], ["O", 0.3405, 0.3493, 0.7254], ["O", 0.5119, 0.0463, 0.7342], ["O", 0.0196, 0.9832, 0.7831], ["O", 0.8478, 0.1647, 0.9642], ["O", 0.1603, 0.339, 0.6774], ["O", 0.6796, 0.0552, 0.7895], ["O", 0.8291, 0.1689, 0.6777], ["Zr", 0.203, 0.6753, 0.7645], ["Zr", 0.5039, 0.9328, 0.825], ["O", 0.4925, 0.3711, 0.8745], ["O", 0.1781, 0.847, 0.9633], ["O", 0.9869, 0.3994, 0.8335], ["Si", 0.6475, 0.1901, 0.8865], ["O", 0.499, 0.4987, 0.9597], ["O", 0.7398, 0.3607, 0.8774], ["O", 0.3364, 0.6585, 0.6751], ["Si", 0.068, 0.9003, 0.7579], ["Zr", 0.8767, 0.4352, 0.9229], ["O", 0.6627, 0.7712, 0.7777], ["O", 0.6727, 0.339, 0.9594], ["O", 0.7111, 0.6842, 0.8692], ["O", 0.5552, 0.3266, 0.7501], ["O", 0.1669, 0.9157, 0.9044], ["Zr", 0.2387, 0.4689, 0.9296], ["O", 0.8168, 0.6772, 0.6763], ["O", 0.6783, 0.8351, 0.9601], ["O", 0.6031, 0.5828, 0.725], ["Zr", 0.8162, 0.0299, 0.9306], ["O", 0.1877, 0.0225, 0.7329], ["O", 0.9906, 0.9916, 0.961], ["Zr", 0.6552, 0.6784, 0.9238], ["O", 0.3567, 0.1599, 0.9605], ["O", 0.1783, 0.8544, 0.6739], ["Si", 0.9131, 0.4727, 0.8133], ["O", 0.4979, 0.9894, 0.9627], ["O", 0.0313, 0.2124, 0.7316], ["Zr", 0.4411, 0.3996, 0.7762], ["O", 0.4446, 0.6186, 0.9064], ["O", 0.7601, 0.188, 0.9117], ["O", 0.9105, 0.5941, 0.8372], ["O", 0.6021, 0.0786, 0.8588], ["O", 0.6568, 0.3391, 0.6762], ["Zr", 0.2339, 0.036, 0.8151], ["O", 0.2913, 0.2234, 0.7934], ["O", 0.9476, 0.1038, 0.8301], ["O", 0.0539, 0.4147, 0.9048]]}, "definitions": "The barrier for holes is the channel's valence edge less the insulator's, and that for electrons is the insulator's conduction edge less the channel's. By our own rule, the glass's valence edge passes over one filled level for every 20 anions, which in oxides usually puts it 0.2 to 0.7 eV under the highest, and with nitrogen can put it further. Its conduction edge passes over up to as many empty levels that are spread over fewer than ten atoms.", "run_times": ["r²SCAN and HSE06 on the channel's crystal (8 atoms): 8 s on 16 vCPUs (Intel Xeon).", "melt, quench and vibrations of the glass with PET-MAD, 6 runs (105 atoms): 1,976 to 2,163 s each on 4 vCPUs (AMD EPYC).", "r²SCAN relaxation of the glass in the DFT code, 6 runs (105 atoms): 172 to 545 s each on 16 vCPUs (AMD EPYC, Intel Xeon).", "levels of the glass in the DFT code, once with HSE06 and twice with dielectric-dependent PBE0, 6 runs (105 atoms): 219 to 463 s each on 16 vCPUs (AMD EPYC, Intel Xeon).", "melt and quench of the insulator on the channel with PET-MAD, 10 runs (270 atoms): 1,200 to 1,370 s each on 16 vCPUs (AMD EPYC).", "r²SCAN relaxation of the stack in the DFT code, 10 runs (366 atoms): 164 to 608 s each on 16 vCPUs (AMD EPYC, Intel Xeon)."]}